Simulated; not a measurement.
{"formula": "Sr4TaVO8", "space_group": "Cmmm", "property": "electronic permittivity and Born charges", "method": {"name": "HSE06 perturbation theory, with the ions held, on the structure from r²SCAN+U (U = 1 eV on V), in its magnetic order and averaged over that order's domains", "program": "dft", "known_error": "In our tests of HSE06 on 15 magnetic insulators, beside four in which it gave no value or didn't finish, the electronic permittivity was typically 6% from the measured one, and no crystal's mean error was much over 10%, except in two compounds of Eu, whose values were 20 and 51% too high."}, "notes": ["The indices and the reflectance, at normal incidence, hold well below the gap and above the vibrations, and the polarisability is by Clausius and Mossotti's relation. A single permittivity is a mean over directions, and the single index and the reflectance follow from the mean electronic permittivity. The principal indices are listed lowest first, and the birefringence is their spread.", "Tensors have x along a and y in the plane of a and b, and a Born tensor is that of the atom at its site's listed position, with a row for each direction of the field. An element's sites are numbered in the structure's order.", "The structure's stability wasn't tested in HSE06.", "The values leave out spin–orbit coupling.", "The remaining notes are on the crystal's structure and ground state.", "In our tests on oxides, the gap in r²SCAN with a U missed measured ones by 0.5 eV on average, and was about as often too wide as too narrow.", "r²SCAN+U can choose the wrong magnetic order, or give one to a crystal that really has none."], "caution": "Some of these results are doubtful; see the notes after them.", "values": {"electronic_permittivity": 4.0, "refractive_index": 2.0, "principal_refractive_indices": [1.985, 2.005, 2.008], "birefringence": 0.024, "reflectance_below_the_gap": 0.111, "electronic_polarisability_Å3_per_formula_unit": 23.5, "electronic_permittivity_tensor": [[4.02, 0, 0], [0, 3.94, 0], [0, 0, 4.03]], "born_charges_e": [{"site": "Sr1", "mean": 2.51, "tensor": [[2.45, 0, 0], [0, 2.69, 0], [0, 0, 2.4]]}, {"site": "Sr2", "mean": 2.47, "tensor": [[2.29, 0, 0], [0, 2.71, 0], [0, 0, 2.41]]}, {"site": "Ta", "mean": 6.59, "tensor": [[7.05, 0, 0], [0, 5.73, 0], [0, 0, 6.98]]}, {"site": "V", "mean": 3.62, "tensor": [[3.6, 0, 0], [0, 3.84, 0], [0, 0, 3.43]]}, {"site": "O1", "mean": -2.5, "tensor": [[-1.87, 0, 0], [0, -3.72, 0], [0, 0, -1.92]]}, {"site": "O2", "mean": -2.46, "tensor": [[-2.07, 0, 0], [0, -3.39, 0], [0, 0, -1.91]]}, {"site": "O3", "mean": -2.56, "tensor": [[-3.06, 0, -1.36], [0, -1.54, 0], [-1.32, 0, -3.09]]}]}, "structure": {"cell": {"a": 5.613, "b": 12.602, "c": 5.574}, "sites": [["Sr", "4i", 0, 0.3561, 0], ["Sr", "4j", 0, 0.1475, 0.5], ["Ta", "2a", 0, 0, 0], ["V", "2c", 0.5, 0, 0.5], ["O", "4i", 0, 0.1603, 0], ["O", "4j", 0, 0.34, 0.5], ["O", "8o", 0.2475, 0, 0.2474]], "relaxed_in": "r²SCAN+U (U = 1 eV on V)", "starting_structure": "a guess, made by putting other elements into another crystal's structure, and relaxing or resizing it with learned potentials"}, "ground_state": {"method": "r²SCAN+U", "program": "dft", "energy_above_hull_meV_per_atom": 0, "magnetic_order": "antiferromagnetic"}, "notes_on_the_results": {"notes": ["Where the gap without exact exchange is narrow or closed, as it is here, HSE06's electronic permittivity can be far off."]}, "run_times": {"this_property": ["HSE06 single point (28 atoms, 24 k-points, spin-polarised): 9.3 min on 16 vCPUs (AMD EPYC).", "HSE06 DFPT permittivity and Born charges with their ground state (28 atoms, 24 k-points, further k-points of its own for the field's response, spin-polarised): 13 min on 32 vCPUs (AMD EPYC).", "Together these used 9.6 vCPU-hours."]}}